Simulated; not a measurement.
{"formula": "Na3Nd(BO3)2", "space_group": "P2_1/c", "property": "electric field gradients and quadrupole couplings", "method": {"name": "r²SCAN", "program": "our DFT code", "known_error": "In our tests on 74 crystals, 83 quadrupole couplings of various elements lay typically 10% from the measured ones, and within 25% four times in five, though small ones can be far off."}, "notes": ["The gradients are for atoms at rest. Vzz is the tensor's principal value of largest size. A coupling is the size of eQVzz/h, for the isotope's tabulated quadrupole moment Q (Stone, IAEA, INDC(NDS)-0833, 2021). A site's number counts its element's sites in the structure's order.", "Any hyperfine field from the 4f moments of Nd is left out.", "The remaining notes are on the crystal's structure and ground state.", "Nd is calculated as trivalent, with its 4f electrons held in the core, so their moment and levels are left out. Its PAW file is pslibrary's, regenerated with an added f projector that was set by agreement with VASP.", "The gap in r²SCAN is usually too narrow, but the 4f levels that are left out, above all Pr's and Tb's, can really lie inside a wide gap, and make the real one narrower still."], "caution": "Some of these results are doubtful; see the notes after them.", "values": {"sites": {"Na1": {"Vzz_1e21_V_per_m2": -0.65, "asymmetry": 0.43, "isotope": "23Na", "quadrupole_coupling_size_MHz": 1.65, "highest_NQR_line_MHz": 0.848}, "Na2": {"Vzz_1e21_V_per_m2": -1.94, "asymmetry": 0.6, "isotope": "23Na", "quadrupole_coupling_size_MHz": 4.87, "highest_NQR_line_MHz": 2.58}, "Na3": {"Vzz_1e21_V_per_m2": -1.83, "asymmetry": 0.1, "isotope": "23Na", "quadrupole_coupling_size_MHz": 4.61, "highest_NQR_line_MHz": 2.31}, "Nd": {"Vzz_1e21_V_per_m2": null}, "B1": {"Vzz_1e21_V_per_m2": 2.62, "asymmetry": 0.15, "Vzz_axis": "at 89° to its shortest bond (to O)", "isotope": "11B", "quadrupole_coupling_size_MHz": 2.57, "highest_NQR_line_MHz": 1.29}, "B2": {"Vzz_1e21_V_per_m2": 2.63, "asymmetry": 0.11, "Vzz_axis": "at 89° to its shortest bond (to O)", "isotope": "11B", "quadrupole_coupling_size_MHz": 2.58, "highest_NQR_line_MHz": 1.29}, "O1": {"Vzz_1e21_V_per_m2": -6.6, "asymmetry": 0.49, "isotope": "17O", "quadrupole_coupling_size_MHz": 4.08, "highest_NQR_line_MHz": 1.17}, "O2": {"Vzz_1e21_V_per_m2": -5.43, "asymmetry": 0.6, "isotope": "17O", "quadrupole_coupling_size_MHz": 3.36, "highest_NQR_line_MHz": 0.95}, "O3": {"Vzz_1e21_V_per_m2": -5.52, "asymmetry": 0.77, "isotope": "17O", "quadrupole_coupling_size_MHz": 3.42, "highest_NQR_line_MHz": 0.94}, "O4": {"Vzz_1e21_V_per_m2": -5.27, "asymmetry": 0.49, "isotope": "17O", "quadrupole_coupling_size_MHz": 3.26, "highest_NQR_line_MHz": 0.938}, "O5": {"Vzz_1e21_V_per_m2": -4.79, "asymmetry": 0.8, "isotope": "17O", "quadrupole_coupling_size_MHz": 2.97, "highest_NQR_line_MHz": 0.811}, "O6": {"Vzz_1e21_V_per_m2": 4.38, "asymmetry": 0.62, "isotope": "17O", "quadrupole_coupling_size_MHz": 2.71, "highest_NQR_line_MHz": 0.764}}}, "structure": {"cell": {"a": 6.624, "b": 8.756, "c": 12.047, "beta": 122.68}, "sites": [["Na", "4e", 0.0799, 0.1843, 0.1051], ["Na", "4e", 0.0811, 0.06, 0.3894], ["Na", "4e", 0.3236, 0.7323, 0.8427], ["Nd", "4e", 0.4868, 0.6157, 0.6442], ["B", "4e", 0.0826, 0.1012, 0.8618], ["B", "4e", 0.3651, 0.5672, 0.1237], ["O", "4e", 0.1129, 0.6028, 0.6286], ["O", "4e", 0.1229, 0.2169, 0.7982], ["O", "4e", 0.2468, 0.5197, 0.4118], ["O", "4e", 0.2895, 0.081, 0.6158], ["O", "4e", 0.3123, 0.6513, 0.015], ["O", "4e", 0.4913, 0.6358, 0.2477]], "relaxed_in": "r²SCAN", "starting_structure": "a measured one from the Crystallography Open Database"}, "ground_state": {"method": "r²SCAN", "program": "our DFT code", "energy_above_hull_meV_per_atom": 0, "magnetic_order_without_4f_moments": "none"}, "notes_on_the_results": {"notes": ["In 10²¹ V/m², Vzz comes out as −5.05 (asymmetry 0.16) at Nd. That isn't given as a value, since the 4f electrons are frozen as a round shell, which leaves out their own gradient.", "By Löwdin's projections, B1's p orbital along the axis of Vzz holds 0.61 electrons, and the two across it 0.66 each on average; B2's p orbital along the axis of Vzz holds 0.59 electrons, and the two across it 0.65 each on average. These counts move charge from anions to cations, so they compare only between sites with like neighbours, and to about 0.03 electron. In our tests an imbalance of under 0.2 electron followed the gradient poorly.", "Where the asymmetry is near 1, Vzz's sign and axis say little."]}, "run_times": {"this_property": ["Our DFT code, r²SCAN single point with electric field gradients (48 atoms, 72 k-points): 20 s on 16 vCPUs (AMD EPYC).", "Our DFT code, r²SCAN single point (48 atoms, 72 k-points): 37 s on 16 vCPUs (AMD EPYC).", "Together these used 15 vCPU-minutes."]}}